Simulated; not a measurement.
{"formula": "Tl2SeBr2Cl4", "space_group": "I4/mmm", "property": "refractive index and optical absorption", "method": {"name": "r²SCAN+rVV10 by independent particles, moved to HSE06's gap, without excitons, local fields, phonons or spin–orbit coupling", "program": "dft", "known_error": "In our tests on 54 crystals with direct gaps over 1.2 eV, it missed the refractive index measured below the gap by 3% on average, while Abbe numbers were about a quarter too high, and absorption near the edge was often only half the measured."}, "notes": ["The onsets share the error of HSE06's gap. In our tests on 150 semiconductors to which it gave 1 to 4 eV, HSE06 missed the measured gap by 0.3 eV on average, and was up to about 1 eV too narrow in ionic ones.", "In our tests on five halides of Tl or Pb, HSE06's gap with the coupling was 0.4 to 1.0 eV narrower than the measured one.", "Coordinates of k are in the reciprocal axes of the conventional cell.", "The remaining notes are on the crystal's structure and ground state.", "Without spin–orbit coupling, the gap in r²SCAN+rVV10 of a halide of Tl or Pb is typically about 10% too narrow."], "structure": {"cell": {"a": 6.994, "c": 10.09}, "sites": [["Tl", "4d", 0, 0.5, 0.25], ["Se", "2a", 0, 0, 0], ["Br", "4e", 0, 0, 0.2547], ["Cl", "8h", 0.2435, 0.2435, 0]], "relaxed_in": "r²SCAN+rVV10", "starting_structure": "a calculated one from the Alexandria database"}, "values": {"refractive_index_at_long_wavelengths": 2.42, "electronic_permittivity": 5.83, "refractive_index_at_589_nm": 2.63, "refractive_index_at_589_nm_by_polarisation": {"across c": 2.54, "along c": 2.81}, "birefringence_at_long_wavelengths": 0.155, "birefringence_at_589_nm": 0.276, "abbe_number": 7.1, "onset_of_direct_absorption_at_1_per_μm_eV": 2.93, "onset_above_band_gap_eV": 0.35, "onset_of_direct_absorption_at_10_per_μm_eV": 3.04, "direct_absorption_at_589_nm_per_μm": 0, "efficiency_of_an_ideal_solar_cell_0.5_μm_thick_by_direct_absorption_percent": 4.6}, "ground_state": {"method": "r²SCAN+rVV10", "program": "dft", "energy_above_hull_meV_per_atom": 3, "magnetic_order": "none"}, "notes_on_the_results": {"notes": ["Every transition is moved up by 0.53 eV, which makes the least direct gap 2.93 eV, as in HSE06. The band gap in HSE06 is 2.58 eV, and without phonons nothing is absorbed between the two.", "The transition across r²SCAN+rVV10's least direct gap, at the zone-boundary point k = (0.5, 0, 0.5), is allowed: its Kane energy 2|p|²/m is 1.01 eV, as a mean over polarisations (0.89 across c and 1.2 along c).", "Up to 10 eV, the mean ε₂, smoothed by 0.1 eV, has peaks of 5.8 at 3.4 eV, 8.9 at 4.1 eV and 7.5 at 6.5 eV.", "Sunlight (AM1.5G) offers 5.2 mA/cm² above the band gap of 2.58 eV, of which a film 500 nm thick on a mirror, with no reflection at its front, absorbs 2.2 by direct transitions. With only the radiative loss of a perfect absorber with that gap, a film's efficiency would be 4.6%. With so indirect a gap a real film also absorbs with a phonon's help, as silicon does, and could be far more efficient."]}, "run_times": {"this_property": ["HSE06 single point with band energies (9 atoms, 75 k-points, bands at 6 k-points): 21 s on 16 vCPUs (Intel Xeon).", "r²SCAN+rVV10 single point with independent-particle optics (9 atoms, 75 k-points, 87 bands, k·p interpolation between the k-points): 54 s on 4 vCPUs (Intel Xeon).", "r²SCAN+rVV10 single point with independent-particle optics (9 atoms, 75 k-points, 1 k-point for the optics, 17 empty bands): 26 s on 4 vCPUs (Intel Xeon).", "Together these used 11 vCPU-minutes."]}}